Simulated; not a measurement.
{"formula": "La2ZnAl2", "space_group": "C2/m", "property": "Bader charges", "method": {"name": "r²SCAN, with Bader's analysis of the density", "program": "our DFT code", "known_error": "In our tests on over 100 crystals, our DFT code's and VASP's mean charges of an element differed by 0.01 e in the median, and by about 0.3 e at most, in perchlorates, where our DFT code's match a calculation with all the electrons."}, "notes": ["Sites are numbered by element in the order of the structure's list, and are given only where an element's atoms differ by 0.05 e or more.", "A Bader charge is not an oxidation state: in a salt it's usually smaller, and in an alloy it also counts how the atoms share the space.", "Our own script averages the atoms' charges, and gives any maximum of the density on a bond between two like atoms of a non-metal or metalloid to those atoms.", "Electrons between the atoms, as in an electride, count as an atom's unless the density has a maximum there."], "caution": "The crystal's structure or ground state is in some doubt; see the notes after the results.", "structure": {"cell": {"a": 11.018, "b": 4.722, "c": 11.238, "beta": 118.91}, "sites": [["La", "4i", 0.0175, 0, 0.3331], ["La", "4i", 0.1831, 0, 0.093], ["Zn", "4i", 0.2713, 0, 0.6467], ["Al", "4i", 0.3587, 0, 0.4418], ["Al", "4i", 0.4971, 0, 0.121]], "relaxed_in": "r²SCAN", "starting_structure": "a calculated one from the Alexandria database"}, "values": {"mean_charges_e": {"La": 1.18, "Zn": -1.08, "Al": -0.65}, "charges_of_unlike_sites_e": {"La1": 1.27, "La2": 1.1, "Al1": -0.3, "Al2": -0.99}, "mean_basin_volumes_Å3": {"La": 26.2, "Zn": 24.3, "Al": 25.6}}, "ground_state": {"method": "r²SCAN", "program": "our DFT code", "energy_above_hull_meV_per_atom": 27, "magnetic_order": "ferromagnetic", "kind_of_order_is_decided_in_this_method": false}, "notes_on_the_results": {"notes": ["The remaining notes are on the crystal's structure and ground state.", "The magnetic order is undecided, since the lowest states are too close to rank with confidence. DFT often gives a metal weak moments that the real one lacks, so this one's may not be real."]}, "run_times": {"this_property": ["Our DFT code, r²SCAN single point with Bader charges, 2 runs (10 atoms, 450 k-points, spin-polarised): 74 s to 1.8 min each on 16 vCPUs (AMD EPYC)."]}}